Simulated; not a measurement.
{"material": "amorphous Ti₀.₈Si₀.₂O₁.₇₁N₀.₁₉ on GaN", "family": "amorphous insulators on GaN and silicon carbide", "design": {"channel": "GaN", "host": "Ti", "guest": "Si", "share": 0.2, "nitrogen": 0.1}, "what": "one cell of amorphous Ti₀.₈Si₀.₂O₁.₇₁N₀.₁₉", "formula": "Ti28N6O61Si7", "method": "Quenched from the melt with the learned potential PET-MAD, which also gave the vibrations, and relaxed with its cell in r²SCAN (our DFT code). The gap with vibrations is from one snapshot, so its difference from the gap at rest is noisy. A gap is at Γ. It passes over one filled level for every 20 anions, and up to as many empty ones that are spread over fewer than ten atoms. The number of empty levels that are passed over is 1 in r²SCAN, 0 in HSE06, and in dielectric-dependent PBE0 0 at rest and 2 in the snapshot. So those four gaps may not all end on the same level. With no empty level passed over in each, and the same filled ones, the gaps would be 2.79, 3.87, 4.74 and 4.44 eV. Our DFT code is version 0.2.0, and VASP is version 6.6.1, in our patched build r10. PET-MAD gives forces in two ways, as the gradient of its energy and by a quicker direct prediction, which needn't agree with it. This cell was quenched with the gradient, and the glasses in the method's own check against measurements with the direct forces. The optical permittivity is from r²SCAN in VASP.", "check_against_measurements": {"summary": "Barriers for holes were compared with 18 photoemission values from three groups, mostly of simple oxides on GaN. A change of insulator within one group's values was 0.63 eV off, against 1.03 eV for predicting no change, but among the metal oxides alone it was hardly better than predicting no change. Barriers for electrons failed the same check (1.6 eV off, no better than no change), and oxynitrides, the interface's own dipole and the other properties are unchecked.", "properties": {"barrier for holes": {"bar": "missed, with an error in a change of 0.63 eV, where 0.5 was allowed and predicting no change gives 1.03", "least_change_taken_as_resolved": "0.65 eV"}}, "failed": {"barrier for electrons": "an error in a change of 1.63 eV, against a bar of 0.50 and 1.60 for predicting no change"}}, "known_limit": "Against 12 measured cases on GaN and SiC, ten of this method's conduction edges were within about 0.8 eV, as often high as low. MgO's was about 3 eV too low, and that of an oxide of Al and Ti 1.5 eV too high. So a change in the barrier for electrons between insulators was no better than predicting none.", "caveats": ["By our own rule, a cell is partly crystallised if its cations' strongest Bragg peak is over half a perfect crystal's. Glassy ones have 0.15 to 0.4 of it, and some lie between.", "The hybrid's gaps of these glasses can miss those of real films by about 2 eV either way. Silica's is 9.9 eV against a measured 8.9 (Afanas'ev and Stesmans, 2000), and MgO's barriers on GaN are 2.3 eV for holes and 0.1 for electrons, against a measured 1.2 and 2.8 (Supardan and colleagues, 2019)."], "quench_ps": 14.1, "partly_crystallised": false, "density_g_cm3": 2.82, "optical_permittivity_zz": 3.812, "gap_ev": {"r2scan": 2.88, "hse06": 3.867, "dielectric_dependent_pbe0": 4.743, "dielectric_dependent_pbe0_with_vibrations": 4.711}, "cations": {"Si": {"anions_around": 4.0, "median_bond_angstrom": 1.625}, "Ti": {"anions_around": 4.857, "median_bond_angstrom": 1.886}}, "largest_force_left_ev_angstrom": 0.046, "structure_from_learned_potential": {"lattice_angstrom": [[11.503, 0.0, 0.0], [0.0, 11.503, 0.0], [0.0, 0.0, 11.503]], "sites_fractional": [["O", 0.219, 0.241, 0.0776], ["O", 0.4514, 0.2921, 0.0271], ["O", 0.2758, 0.1157, 0.5339], ["O", 0.2737, 0.8704, 0.9125], ["Ti", 0.8416, 0.1993, 0.5124], ["Ti", 0.1569, 0.8739, 0.3781], ["N", 0.0739, 0.9834, 0.4667], ["Ti", 0.8766, 0.2598, 0.8218], ["O", 0.2871, 0.9742, 0.7142], ["O", 0.7714, 0.3293, 0.9284], ["Ti", 0.315, 0.2499, 0.9608], ["O", 0.9623, 0.0932, 0.1616], ["Ti", 0.6026, 0.7131, 0.9001], ["O", 0.7295, 0.7734, 0.6133], ["O", 0.6555, 0.324, 0.1174], ["Ti", 0.9215, 0.985, 0.3951], ["Ti", 0.4623, 0.8404, 0.4742], ["Ti", 0.3785, 0.793, 0.7684], ["O", 0.3673, 0.364, 0.6344], ["Ti", 0.6717, 0.3039, 0.2769], ["O", 0.4629, 0.7545, 0.6284], ["Ti", 0.6085, 0.9874, 0.8428], ["O", 0.8263, 0.2873, 0.2388], ["Si", 0.7263, 0.6286, 0.1445], ["O", 0.9571, 0.9113, 0.0176], ["O", 0.1431, 0.2088, 0.2833], ["O", 0.6866, 0.0034, 0.7089], ["O", 0.1116, 0.5098, 0.9379], ["N", 0.0075, 0.8872, 0.2617], ["N", 0.4371, 0.7241, 0.9101], ["Ti", 0.148, 0.1261, 0.4345], ["N", 0.9576, 0.164, 0.4031], ["O", 0.4763, 0.9261, 0.8005], ["Si", 0.3645, 0.0585, 0.6236], ["N", 0.2403, 0.0059, 0.3158], ["O", 0.6727, 0.6364, 0.0148], ["O", 0.1405, 0.4766, 0.705], ["O", 0.9841, 0.6596, 0.6213], ["O", 0.3881, 0.8446, 0.1238], ["N", 0.776, 0.0468, 0.4988], ["Ti", 0.8256, 0.3665, 0.088], ["Ti", 0.5328, 0.588, 0.3589], ["Ti", 0.3897, 0.9429, 0.2522], ["Si", 0.3392, 0.7811, 0.0085], ["O", 0.6094, 0.1263, 0.9309], ["O", 0.1528, 0.9961, 0.0976], ["O", 0.3843, 0.5909, 0.3209], ["Ti", 0.9558, 0.7249, 0.2472], ["O", 0.0105, 0.6493, 0.1189], ["Ti", 0.9595, 0.9781, 0.8714], ["Ti", 0.1477, 0.6616, 0.613], ["O", 0.3883, 0.078, 0.1706], ["O", 0.8079, 0.7343, 0.1879], ["O", 0.8875, 0.1158, 0.8818], ["O", 0.9173, 0.6453, 0.3827], ["O", 0.7463, 0.5592, 0.5538], ["O", 0.1423, 0.2892, 0.5183], ["O", 0.5242, 0.3274, 0.8178], ["Ti", 0.8663, 0.687, 0.5256], ["Si", 0.4777, 0.2939, 0.6892], ["O", 0.2428, 0.3418, 0.8531], ["O", 0.7834, 0.9803, 0.2821], ["O", 0.8568, 0.2421, 0.6668], ["Si", 0.126, 0.4175, 0.8345], ["O", 0.9047, 0.9132, 0.738], ["O", 0.141, 0.7104, 0.304], ["O", 0.5907, 0.3187, 0.6072], ["O", 0.2475, 0.6838, 0.0501], ["Si", 0.2454, 0.9961, 0.8502], ["Ti", 0.2261, 0.5849, 0.3351], ["O", 0.0108, 0.3361, 0.8329], ["O", 0.9773, 0.3302, 0.1045], ["O", 0.5979, 0.4297, 0.3563], ["O", 0.2046, 0.5378, 0.4942], ["O", 0.5313, 0.5354, 0.5291], ["O", 0.1079, 0.0164, 0.8448], ["Ti", 0.22, 0.3982, 0.5845], ["O", 0.441, 0.1568, 0.6908], ["O", 0.4554, 0.9752, 0.5567], ["Ti", 0.2329, 0.1111, 0.1766], ["O", 0.6146, 0.6185, 0.2292], ["Ti", 0.7936, 0.9215, 0.6259], ["O", 0.1666, 0.776, 0.5196], ["O", 0.8057, 0.5109, 0.1418], ["O", 0.5757, 0.7265, 0.4395], ["O", 0.5302, 0.9349, 0.343], ["O", 0.8848, 0.8496, 0.4897], ["Ti", 0.9844, 0.2264, 0.2356], ["Ti", 0.6688, 0.0259, 0.3643], ["Ti", 0.5915, 0.2765, 0.9575], ["Ti", 0.6057, 0.6611, 0.6093], ["O", 0.3399, 0.8249, 0.3833], ["Si", 0.0189, 0.9647, 0.1329], ["O", 0.671, 0.8556, 0.9075], ["O", 0.6156, 0.6325, 0.7632], ["O", 0.1826, 0.4964, 0.2143], ["O", 0.3168, 0.1002, 0.9068], ["O", 0.2455, 0.7114, 0.7293], ["Ti", 0.6569, 0.4259, 0.5145], ["O", 0.7568, 0.3161, 0.4435], ["Ti", 0.1384, 0.5747, 0.0786], ["O", 0.6145, 0.1665, 0.3145]]}, "structure_after_r2scan": {"lattice_angstrom": [[11.647, -0.133, -0.27], [-0.133, 11.572, -0.171], [-0.27, -0.171, 11.355]], "sites_fractional": [["O", 0.2334, 0.2486, 0.0952], ["O", 0.4613, 0.2875, 0.0245], ["O", 0.2697, 0.1197, 0.5435], ["O", 0.2767, 0.871, 0.9118], ["Ti", 0.8377, 0.1978, 0.5134], ["Ti", 0.1561, 0.8758, 0.3732], ["N", 0.0735, 0.9841, 0.4626], ["Ti", 0.8828, 0.2567, 0.8276], ["O", 0.2883, 0.9751, 0.7169], ["O", 0.7825, 0.3286, 0.9308], ["Ti", 0.3175, 0.2502, 0.9714], ["O", 0.9457, 0.0875, 0.1664], ["Ti", 0.6015, 0.7138, 0.9031], ["O", 0.7314, 0.7713, 0.6066], ["O", 0.6634, 0.3278, 0.1145], ["Ti", 0.9187, 0.9837, 0.3939], ["Ti", 0.4615, 0.8409, 0.4763], ["Ti", 0.3823, 0.7976, 0.7645], ["O", 0.3688, 0.3684, 0.6376], ["Ti", 0.6741, 0.3002, 0.2758], ["O", 0.466, 0.7561, 0.6284], ["Ti", 0.6159, 0.9861, 0.845], ["O", 0.8288, 0.2905, 0.2448], ["Si", 0.7256, 0.6239, 0.1453], ["O", 0.9519, 0.9075, 0.0121], ["O", 0.1361, 0.2022, 0.2885], ["O", 0.6869, 0.9946, 0.7084], ["O", 0.1135, 0.5053, 0.942], ["N", 0.0055, 0.8857, 0.258], ["N", 0.4371, 0.7282, 0.9082], ["Ti", 0.1422, 0.1301, 0.4417], ["N", 0.9555, 0.1622, 0.4121], ["O", 0.4794, 0.9313, 0.8016], ["Si", 0.3618, 0.0609, 0.6296], ["N", 0.2424, 0.0036, 0.3181], ["O", 0.664, 0.6266, 0.015], ["O", 0.1455, 0.4731, 0.7091], ["O", 0.9827, 0.6592, 0.6189], ["O", 0.3898, 0.8467, 0.1254], ["N", 0.7721, 0.0451, 0.4951], ["Ti", 0.8299, 0.3677, 0.0938], ["Ti", 0.5318, 0.5828, 0.3561], ["Ti", 0.3863, 0.9456, 0.2555], ["Si", 0.3406, 0.7812, 0.0055], ["O", 0.6186, 0.1292, 0.9277], ["O", 0.1389, 0.0098, 0.0984], ["O", 0.384, 0.5889, 0.3147], ["Ti", 0.9545, 0.7239, 0.2389], ["O", 0.005, 0.6529, 0.105], ["Ti", 0.9621, 0.977, 0.8696], ["Ti", 0.1438, 0.6661, 0.607], ["O", 0.3855, 0.0789, 0.1779], ["O", 0.8059, 0.7356, 0.1818], ["O", 0.8931, 0.1137, 0.8842], ["O", 0.9194, 0.6481, 0.3769], ["O", 0.7442, 0.5604, 0.5457], ["O", 0.1431, 0.2946, 0.5191], ["O", 0.5368, 0.3381, 0.8167], ["Ti", 0.8656, 0.6873, 0.5189], ["Si", 0.4794, 0.2982, 0.6888], ["O", 0.2484, 0.3415, 0.8613], ["O", 0.7804, 0.9675, 0.2776], ["O", 0.8514, 0.2384, 0.6709], ["Si", 0.1327, 0.4129, 0.8372], ["O", 0.9055, 0.9101, 0.7335], ["O", 0.1422, 0.7146, 0.2916], ["O", 0.5841, 0.317, 0.6001], ["O", 0.2478, 0.6869, 0.0456], ["Si", 0.2449, 0.9939, 0.8521], ["Ti", 0.2282, 0.5951, 0.3358], ["O", 0.0208, 0.3263, 0.8317], ["O", 0.9788, 0.3241, 0.1131], ["O", 0.5923, 0.4201, 0.3528], ["O", 0.2048, 0.5447, 0.4945], ["O", 0.5308, 0.5328, 0.5254], ["O", 0.109, 0.0102, 0.8417], ["Ti", 0.2235, 0.406, 0.5854], ["O", 0.4406, 0.1621, 0.6974], ["O", 0.4439, 0.9766, 0.5587], ["Ti", 0.2319, 0.1145, 0.1837], ["O", 0.6225, 0.6102, 0.2343], ["Ti", 0.7914, 0.9198, 0.6211], ["O", 0.1588, 0.7775, 0.5132], ["O", 0.8117, 0.5139, 0.1452], ["O", 0.5687, 0.7235, 0.4381], ["O", 0.5282, 0.934, 0.3487], ["O", 0.8823, 0.8519, 0.4883], ["Ti", 0.9786, 0.2225, 0.2406], ["Ti", 0.6699, 0.0207, 0.3553], ["Ti", 0.5976, 0.2785, 0.9552], ["Ti", 0.6061, 0.662, 0.6062], ["O", 0.3372, 0.8202, 0.3849], ["Si", 0.0102, 0.9663, 0.1327], ["O", 0.6713, 0.8557, 0.915], ["O", 0.6183, 0.6378, 0.7621], ["O", 0.1783, 0.5027, 0.2155], ["O", 0.3126, 0.1001, 0.917], ["O", 0.2468, 0.7161, 0.7235], ["Ti", 0.6538, 0.4236, 0.5122], ["O", 0.7539, 0.3142, 0.445], ["Ti", 0.1363, 0.5841, 0.0803], ["O", 0.6215, 0.1587, 0.2967]]}, "run_times": ["r²SCAN and HSE06 on the channel's crystal in our DFT code (4 atoms): 11 s on 16 vCPUs (Intel Xeon).", "melt and quench of the insulator on the channel with PET-MAD, 10 runs (290 atoms): 901 to 2,071 s each on 16 vCPUs (AMD EPYC, Intel Xeon).", "r²SCAN relaxation of the stack in our DFT code, 10 runs (380 atoms): 364 to 764 s each on 16 vCPUs (AMD EPYC).", "melt, quench and vibrations of the glass with PET-MAD, on its energy's gradient, 6 runs (102 atoms): 2,100 to 6,416 s each on 4 vCPUs (AMD EPYC, Intel Xeon).", "r²SCAN relaxation of the glass in our DFT code, 6 runs (102 atoms): 145 to 628 s each on 16 vCPUs (AMD EPYC, Intel Xeon).", "levels of the glass in our DFT code, once with HSE06 and twice with dielectric-dependent PBE0, 6 runs (102 atoms): 297 to 388 s each on 16 vCPUs (AMD EPYC)."]}